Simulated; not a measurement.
{"formula": "Dy5CoSb2", "space_group": "Pnma", "property": "a calculation that gave no result", "of": {"calculation": "a Mössbauer calculation", "settings": {"element": "Sb"}}, "method": {"name": "a Mössbauer calculation, for the crystal as relaxed in r²SCAN+rVV10", "program": "our DFT code"}, "notes": ["The remaining notes are on the crystal's structure and ground state.", "Dy is calculated as trivalent, with its 4f electrons held in the core, so their moment and levels are left out. Its PAW file is pslibrary's, regenerated with an added f projector that was set by agreement with VASP.", "r²SCAN+rVV10 can give a metal moments that are too large, or that the real one lacks, and can choose the wrong order."], "caution": "The crystal's structure or ground state is in some doubt; see the notes after the results.", "structure": {"cell": {"a": 12.067, "b": 8.692, "c": 7.832}, "sites": [["Dy", "4c", 0.002, 0.25, 0.0456], ["Dy", "4c", 0.1946, 0.25, 0.6247], ["Dy", "4c", 0.2966, 0.25, 0.1556], ["Dy", "8d", 0.0647, 0.5352, 0.3215], ["Co", "4c", 0.0103, 0.25, 0.4345], ["Sb", "8d", 0.1728, 0.0077, 0.9297]], "relaxed_in": "r²SCAN+rVV10", "starting_structure": "a calculated one from the Materials Project"}, "ground_state": {"method": "r²SCAN+rVV10", "program": "our DFT code", "energy_above_hull_meV_per_atom": 0, "magnetic_order_without_4f_moments": "antiferromagnetic", "kind_of_order_is_decided_in_this_method": false}, "notes_on_the_results": {"notes": ["The electrons settled in another state when they were calculated again.", "The remaining notes are on the crystal's structure and ground state.", "The magnetic order is undecided, since the lowest states are too close to rank with confidence.", "A further run with spin–orbit coupling ended with markedly other moments than the ground state's, which may or may not be the coupling's doing."]}, "run_times": {"this_calculation": ["Our DFT code, r²SCAN+rVV10 single point with electric field gradients, with its SCF unconverged (32 atoms, 120 k-points, spin-polarised): 31 min on 16 vCPUs (Intel Xeon).", "Our DFT code, r²SCAN+rVV10 single point with electric field gradients, 3 runs (32 atoms, spin-polarised): from 7.1 min (72 k-points) to 26 min (120 k-points) on 32 vCPUs (Intel Xeon), summing to 41 min.", "Our DFT code, r²SCAN+rVV10 single point with electric field gradients (32 atoms, 72 k-points, spin-polarised): 9.5 min on 16 vCPUs (AMD EPYC).", "Together these used 32 vCPU-hours."]}}